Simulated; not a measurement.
{"formula": "Ba3V2O8", "space_group": "R-3m", "property": "point defect", "of": {"defect": "W on V's site"}, "method": {"name": "r²SCAN supercell at one k-point, searched from several starting structures in PBEsol, relaxed in VASP, given its energies by single points in our DFT code, corrected for its size, and set against HSE06's band edges", "program": "VASP 6.6.1 for the supercells' structures, with our DFT code for their energies, our DFT code for the band edges and the permittivity, and pydefect 0.10.1 for the correction", "known_error": "Twenty donors' levels were 0.15 eV from measured ones on average, but the seven deeper than 0.1 eV were 0.4 off and the worst 1.4; formation energies were 0.5 eV off for Schottky and Frenkel pairs, nearly all in halides, and a like calculation of neutral oxygen vacancies was 0.8 eV off. All those tests but the oxygen vacancies' had VASP's energies for the supercells, and not our DFT code's. The cells weren't relaxed again in our DFT code, which would usually change the energies only slightly. A capture's relaxation and emission peak are more sensitive to that."}, "notes": ["Charges from +1 to −1 were calculated, in a supercell of 52 atoms whose images lie 9.8 Å apart. There, at one mean-value k-point, away from Γ, VASP relaxed ten defect structures with PBEsol, and then, with r²SCAN, the best at each charge that the defect held. A relaxation stops, often at its first step in the second functional, once it is predicted to gain under 4 meV more in the first or 8 meV in the second, and that gain is counted. One that runs out of steps may have up to 50 meV left. The size correction (after Kumagai and Oba) uses a static permittivity of 10 to 24 by axis.", "Where W has a partly filled d or f shell, its levels are less sure, since r²SCAN misplaces such a shell.", "Only the nearest neighbours are listed, so longer bonds may be left out. In such a compound of V, HSE06's gap may be too wide as well as too narrow, and the levels' depths err with it. The edges' error also passes into the formation energies of charged states, and of those with a shallow or localised carrier.", "The remaining notes are on the crystal's structure and ground state.", "In our tests on thirteen oxides of pentavalent V, the gap in r²SCAN was from 13% narrower than the measured one to 30% wider, and more often wider."], "structure": {"cell": {"a": 5.79, "c": 21.344}, "sites": [["Ba", "3a", 0, 0, 0], ["Ba", "6c", 0, 0, 0.2051], ["V", "6c", 0, 0, 0.4072], ["O", "6c", 0, 0, 0.3276], ["O", "18h", 0.161, 0.839, 0.5657]], "relaxed_in": "r²SCAN", "starting_structure": "a measured one from the Crystallography Open Database"}, "values": {"host_band_gap_eV": 5.38, "stable_charges": [1, 0], "further_charges_may_be_stable": true, "transition_levels": [{"charges": "+1/0", "above_valence_band_eV": 4.37, "below_conduction_band_eV": 1.01, "kind": "electron localised at the defect"}], "formation_energy_with_fermi_level_at_valence_band_top_eV": {"+1": -3.7, "0": 0.67, "-1": 6.13}, "formation_energy_with_fermi_level_in_mid_gap_eV": -1.01, "growth_for_these_energies": {"favours_the_defect": "most", "chemical_potentials_from_elements_at_0_K_eV": {"W": 0.0, "V": -1.82}, "in_equilibrium_with": ["solid Ba₂WO₅ from the Materials Project", "solid Ba₂VWO₆ from our own calculations"]}, "unpaired_electrons": {"+1": 0, "0": 1}, "capture_of_a_carrier": {"charge_before": 0, "captures": "hole", "zero_phonon_line_eV": 4.37, "relaxation_energy_eV": 0.96, "mean_phonon_energy_meV": 81, "huang_rhys_factor": 11.8, "classical_barrier_to_nonradiative_capture_eV": 3.04, "emission_peak_if_radiative_eV": 3.41, "emission_width_at_300_K_eV": 0.69}}, "ground_state": {"method": "r²SCAN", "program": "our DFT code", "energy_above_hull_meV_per_atom": 0, "magnetic_order": "none"}, "notes_on_the_results": {"notes": ["Aligned by the mean electrostatic potential, HSE06's valence-band top lies 0.71 eV below r²SCAN's, and its conduction-band bottom 0.54 eV above r²SCAN's, whose gap is 4.14 eV with the supercell's settings. Unless it is said below, a deep level stays put while those edges move, so its depth changes by that edge's shift.", "The formation energies and levels are from single points in our DFT code with r²SCAN, at the same k-point, on the structures that VASP relaxed: the perfect cell's and the defect's at charges of +1, 0 and −1, and also as the trapped electron distorts it. The elements' energies are our DFT code's too, as the chemical potentials are. The structures, the spins, the orbitals that decide which states count and the relaxation that follows a capture are VASP's. So are r²SCAN's own gap and band edges above, and the energy by which the perfect crystal traps a carrier, which therefore compares only roughly with the energies here.", "At the level (+1/0) the electron is localised on a single V (one with 4 O neighbours). Its energy is taken from the orbital that it fills, in the distorted cell with that orbital empty, since r²SCAN would spread it out, and moves with the conduction-band bottom from r²SCAN to HSE06. It isn't known whether the defect can turn negative, since no starting structure put a second electron into the first one's distortion.", "At a charge of +1, it has 4 O at 1.78 Å, where V had 4 O at 1.71 Å. At a charge of 0 the defect has the localised electron. 78% of its orbital is on one V. The V's 4 bonds to O, of 1.72 Å, lengthen by 0.06 Å.", "At a charge of −1 it or the atoms near it can rearrange, but the best such structure that was found misses being stable by 0.08 eV where it comes nearest: it has 4 O at 1.86 to 1.89 Å, where V had 4 O at 1.71 Å, and one O atom has moved 1.1 Å off its site.", "At a charge of 0 the defect can capture a hole from the valence-band top, which frees 4.37 eV. The atoms then move, by 2.5 amu^½ Å in mass-weighted distance, and give 0.96 eV to phonons, so the emission peaks at 3.41 eV. Of that relaxation, 0.35 eV is the correction for the cell's size, mostly for the ions' polarisation beyond it. The motion and its forces are only those within the cell. By the forces that set off that motion, the phonons' mean energy is 81 meV, and so the Huang–Rhys factor is 12. That makes the band 0.66 eV wide at half its height in the cold, and 0.69 eV at 300 K. The two states' parabolas cross 3.0 eV up, which is the classical barrier to capture without light. Any error in HSE06's gap passes into these energies. Stiff modes rule the phonons' mean energy, so the Huang–Rhys factor is a lower bound. The hole is taken from its band's edge, though by this method it first traps itself in this crystal, by 0.68 eV, which would lower the zero-phonon line by as much. In our tests in GaN, this method's emission peaks were 0.15 to 0.9 eV too low.", "By this method an electron also traps itself in the perfect crystal, by 0.72 eV, so no more than the rest of its depth binds it to the defect.", "O₂ is taken as no richer than at 1000 K and 1 bar, and all else is at 0 K. With the Fermi level less than 3.70 eV above the valence-band top its energy is below zero, so it would form until it had pushed the Fermi level back."]}, "run_times": {"this_property": ["Our DFT code, r²SCAN single point, 6 runs: from 11 s (52 atoms, 1 k-point) to 45 s (52 atoms, 1 k-point, spin-polarised) on 4 vCPUs (Intel Xeon), summing to 2.5 min.", "Our DFT code, HSE06 single point with band energies (13 atoms, 25 k-points, bands at 3 k-points): 24 s on 16 vCPUs (AMD EPYC).", "Our DFT code, r²SCAN single point with band energies, 2 runs (13 atoms, 108 k-points): 6 s (bands at 4 k-points) and 13 s (bands at 14 k-points) on 4 vCPUs.", "Our DFT code, r²SCAN DFPT Γ-point phonons, permittivity and Born charges with their ground state (13 atoms, 4×4×4 k-mesh, 4×4×4 k-mesh for the density and further k-points of its own for the field's response): 41 s on 4 vCPUs (AMD EPYC 9R45).", "pydefect, finite-size charge corrections, 17 runs: 2 to 3 s each on 4 vCPUs, summing to 36 s.", "Its runs, timed or not, include those on the perfect crystal, and any on an element, but not those behind its hull of competing phases."]}}